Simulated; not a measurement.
{"formula": "TlMgAlCl6", "space_group": "P312", "property": "effective masses", "method": {"name": "r²SCAN+rVV10 without spin–orbit coupling or phonons, as the bare bands' conductivity masses, averaged over each edge's carriers at 300 K", "program": "The DFT code and BoltzTraP2 26.3.1", "known_error": "Without spin–orbit coupling, masses in compounds of Tl, Pb, Bi, Po or At can be far off, and in our tests on two lead chalcogenides were about four times the measured ones or more."}, "notes": ["A carrier's mass is the harmonic mean over directions.", "The distance to the next band is the least at one k-point, among the states within 0.1 eV of the edge.", "Spin–orbit coupling on its heavy atoms can change the masses markedly.", "Coordinates of k are in the reciprocal axes of the conventional cell.", "The remaining notes are on the crystal's structure and ground state.", "Without spin–orbit coupling, the gap in r²SCAN+rVV10 of a halide of Tl or Pb is typically about 10% too narrow.", "With spin–orbit coupling a gap in r²SCAN+rVV10 is usually too narrow, so it needn't be nearer the real one than the gap without."], "values": {"electron_mass_mₑ": 1.3, "electron_masses_by_direction_mₑ": {"in the ab plane": 1.6, "along c": 0.87}, "electron_density_of_states_mass_mₑ": 2.0, "effective_density_of_conduction_states_at_300_K_per_cm3": 7e+19, "conduction_bottom_at": "near k = (0.64, −0.32, 0.28)", "distance_to_the_next_conduction_band_eV": 0.38, "hole_mass_mₑ": 0.83, "hole_masses_by_direction_mₑ": {"in the ab plane": 1.4, "along c": 0.46}, "hole_density_of_states_mass_mₑ": 1.6, "effective_density_of_valence_states_at_300_K_per_cm3": 5e+19, "valence_top_at": "near k = (0.67, −0.33, 0.17)", "distance_to_the_next_valence_band_eV": 0.61}, "structure": {"cell": {"a": 6.27, "c": 7.025}, "sites": [["Tl", "1a", 0, 0, 0], ["Mg", "1d", "1/3", "2/3", 0.5], ["Al", "1f", "2/3", "1/3", 0.5], ["Cl", "6l", 0.3773, 0.0186, 0.6931]], "relaxed_in": "r²SCAN+rVV10", "starting_structure": "a calculated one from the Alexandria database"}, "ground_state": {"method": "r²SCAN+rVV10", "program": "dft", "energy_above_hull_meV_per_atom": 53, "magnetic_order": "none"}, "run_times": {"this_property": ["r²SCAN+rVV10 single point with band energies, 2 runs (9 atoms, 4×4×4 k-mesh): 10 s (bands at 2 k-points) and 18 s (bands at 40 k-points) on 4 vCPUs (Intel Xeon).", "r²SCAN+rVV10 single point with band energies, 4 runs (9 atoms, 4×4×4 k-mesh): from 10 s to 18 s (both of those: bands at 320 k-points) on 16 vCPUs, summing to 55 s.", "BoltzTraP2, band interpolation and Boltzmann transport (9 atoms, 3 bands, 459 irreducible k-points): 3 s on 4 vCPUs (AMD EPYC).", "Together these used 17 vCPU-minutes."]}}